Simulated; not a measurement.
{"formula": "Pb2MnV2O8(OH)", "space_group": "P2_1/m", "property": "relaxed structure and formation energy", "method": {"name": "r²SCAN+U (U = 1.7 eV on Mn and 1 eV on V)", "program": "dft", "known_error": "On oxides and halides with a U in our tests, it missed measured formation enthalpies by 0.03 eV per atom and volumes by 1% on average. Its competing phases and elements may have used one too. Put on one zero, their energies agreed within 0.13 meV per atom in nine of ten, but about one magnetic run in fifty ended in another state."}, "notes": ["The values with spin–orbit coupling rest on a further run, with no atom moved and the spins started along c. All the others leave it out. In our tests on four compounds of Pb, formation energies lay 0.12 eV per atom below measured enthalpies on average without the coupling, and 0.03 below with it.", "The hull is built from a list of measured and predicted phases of these elements, in the same method. Most of those were relaxed by a learned potential and then loosely by DFT, which in a few left the potential's cell as it was.", "The energies of the metals with a U, and of O₂, F₂ and Cl₂, each have a shift that is fitted to measured formation enthalpies.", "A label such as Pb1 counts that element's sites, in the structure's order.", "Our list of phases has no other structure of this formula, so none was compared.", "In our tests on oxides, the gap in r²SCAN with a U missed measured ones by 0.5 eV on average, and was about as often too wide as too narrow.", "r²SCAN+U can choose the wrong magnetic order, or give one to a crystal that really has none."], "caution": "Some of these results are doubtful; see the notes after them.", "structure": {"cell": {"a": 7.692, "b": 6.221, "c": 8.684, "beta": 110.64}, "sites": [["Pb", "2e", 0.2791, 0.25, 0.7498], ["Pb", "2e", 0.6646, 0.25, 0.577], ["Mn", "2a", 0, 0, 0], ["V", "2e", 0.0357, 0.25, 0.3356], ["V", "2e", 0.4488, 0.25, 0.1736], ["O", "2e", 0.2123, 0.25, 0.0661], ["O", "2e", 0.263, 0.25, 0.4536], ["O", "2e", 0.5523, 0.25, 0.0321], ["O", "2e", 0.8348, 0.25, 0.9248], ["O", "2e", 0.916, 0.25, 0.4622], ["O", "4f", 0.0187, 0.5178, 0.7872], ["O", "4f", 0.4835, 0.5289, 0.6984], ["H", "2e", 0.7349, 0.25, 0.9731]], "relaxed_in": "r²SCAN+U (U = 1.7 eV on Mn and 1 eV on V)", "before_relaxation": {"source": "a measured one from the Crystallography Open Database", "space_group": "P2_1/m", "cell": {"a": 7.672, "b": 6.168, "c": 8.781, "beta": 111.23}, "sites": [["Pb", "2e", 0.2702, 0.25, 0.7529], ["Pb", "2e", 0.6695, 0.25, 0.5934], ["Mn", "2a", 0, 0, 0], ["V", "2e", 0.0407, 0.25, 0.3359], ["V", "2e", 0.4495, 0.25, 0.1759], ["O", "2e", 0.2114, 0.25, 0.0589], ["O", "2e", 0.2676, 0.25, 0.454], ["O", "2e", 0.5591, 0.25, 0.0426], ["O", "2e", 0.83, 0.25, 0.9249], ["O", "2e", 0.922, 0.25, 0.4597], ["O", "4f", 0.0117, 0.513, 0.784], ["O", "4f", 0.4883, 0.5235, 0.7011], ["H", "2e", 0.7688, 0.25, 0.9885]]}}, "values": {"formation_energy_eV_per_atom": -2.002, "energy_above_hull_meV_per_atom": 0, "band_gap_eV": 1.16, "gap_is_direct": false, "least_direct_gap_eV": 1.2, "density_g_per_cm3": 6.12, "volume_Å3_per_atom": 12.96, "magnetic_order": "ferromagnetic", "kind_of_order_is_decided_in_this_method": false, "net_moment_μB_per_formula_unit": 4.0, "formation_energy_with_spin_orbit_eV_per_atom": -1.953, "band_gap_with_spin_orbit_eV": 1.16, "dimensions_of_bonding": 3, "is_polar": false, "nearest_neighbours_Å": {"O–H": 1.0, "V–O": 1.66, "Mn–O": 1.91, "Pb–O": 2.47}, "neighbours": {"Pb1": "8 O at 2.49 to 3.02 Å", "Pb2": "7 O at 2.47 to 2.89 Å [4 more O at 3.17 to 3.19 Å]", "Mn": "6 O (2 at 1.91, 2 at 1.97 and 2 at 2.18 Å) [MnO₆ octahedron, uneven bonds, angles 82 to 98°]", "V1 and V2": "4 O at 1.66 to 1.76 Å [VO₄ tetrahedron, angles 105 to 112°]", "O1": "1 V at 1.73 Å, 2 Mn at 2.18 Å and 1 Pb at 2.97 Å", "O2": "1 V at 1.69 Å and 2 Pb at 2.53 and 2.89 Å", "O3": "1 H at 1.66 Å (bonded to another atom), 1 V at 1.68 Å and 1 Pb at 2.61 Å (V–O–Pb 105°)", "O4": "1 H at 1.00 Å, 2 Mn at 1.97 Å (Mn–O–Mn 104°) and 1 Pb at 2.84 Å", "O5": "1 V at 1.66 Å and 1 Pb at 2.47 Å (V–O–Pb 164°)", "O6": "1 V at 1.76 Å, 1 Mn at 1.91 Å (V–O–Mn 124°) and 1 Pb at 2.71 Å", "O7": "1 V at 1.73 Å and 3 Pb (1 at 2.49, 1 at 2.64 and 1 at 2.66 Å)", "H": "1 O at 1.00 Å, facing 1 O at 1.66 Å (O–H···O 174°)"}, "shortest_distances_of_other_pairs_Å": {"Mn–Mn": 3.11, "Mn–V": 3.23, "Pb–V": 3.31, "Pb–Pb": 3.77, "Pb–Mn": 3.88, "V–V": 3.9}, "lowest_mixture_of_other_formulas": [{"formula": "Pb2V2O7", "space_group": "P2_1/c", "share_of_atoms": 0.733, "formation_energy_eV_per_atom": -2.102, "structure_is_from": "the Materials Project"}, {"formula": "MnO(OH)", "space_group": "P2_1/c", "share_of_atoms": 0.267, "formation_energy_eV_per_atom": -1.69, "structure_is_from": "the Materials Project"}], "energy_above_that_mixture_meV_per_atom": -9}, "measured": ["Measured at an unlisted temperature: a = 7.672 Å, b = 6.168 Å, c = 8.781 Å and β = 111.23° (Zhang et al., Dalton Transactions, 2016; COD 7038746). The relaxed volume is 0.4% larger. In the measured cell, the relaxed fractional coordinates put every atom but H within 0.14 Å of its measured place, and every H within 0.25 Å. A measured place of H is often rough, above all where it was found with X-rays, which hardly see H and put it too near the atom that it is bonded to.", "Measured: volume 12.91 Å³/atom (293 K, diffraction)."], "notes_on_the_results": {"notes": ["DFT reaches this structure both by itself and after a learned potential has taken the relaxation's first steps. No distortion of lower symmetry was looked for, except any that an order of spins or orbitals brings, so the crystal may be unstable against one.", "Through its 8 O, Pb1 shares a face with 1 Pb, edges with 2 Mn and 2 V, and corners with 3 Pb and 4 V. Through its 7 O, Pb2 shares a face with 1 Pb, edges with 2 Pb and 1 V, and corners with 3 Pb, 2 Mn and 4 V. Through its 6 O, Mn shares edges with 2 Pb and 2 Mn, and corners with 2 Pb and 4 V. Through its 4 O, V1 shares an edge with 1 Pb, and corners with 4 Pb and 2 Mn. Through its 4 O, V2 shares edges with 2 Pb, and corners with 4 Pb and 2 Mn.", "The formation energy is relative to fcc Pb, Mn's fitted energy, V's fitted energy, O₂'s fitted energy and H₂ molecules.", "The relaxed crystal is itself among the listed phases, one from the Materials Project, and the Materials Project or the COD lists a sample in its space group.", "The magnetic order is undecided, since the lowest states are too close to rank with confidence.", "Occupations of the d shells' natural orbitals, out of 1 for each spin, with U = 1.7 eV on Mn and 1 eV on V: Mn, majority 0.99 × 3, 0.97, 0.45 and minority 0.24, 0.15, 0.08, 0.07, 0.04; V1, majority 0.37, 0.35 × 2, 0.30, 0.28 and minority 0.36, 0.34 × 2, 0.29, 0.27; V2, majority 0.36, 0.35 × 2, 0.30, 0.29 and minority 0.35 × 2, 0.33, 0.29, 0.27.", "The electrons with a U may settle in several states, and this is the lowest that a search found in this cell.", "The band gap is indirect, from the zone-boundary point k = (0.5, 0, 0) to the zone-boundary point k = (0, 0, 0.5). Both edges of the gap belong to the majority spin. The least direct gap within one spin lies at a point near k = (0.3, 0, 0.33). Here k is in the reciprocal axes of the conventional cell."]}, "run_times": {"relaxation_and_ground_state": ["The learned potential PET-OMat, first guess at the structure, which DFT may not use (30 atoms): 13 s on 4 vCPUs (AMD EPYC).", "r²SCAN+U single point, 21 runs (spin-polarised): from 10 s (30 atoms, 24 k-points, light settings) to 57 s (60 atoms, 50 k-points) on 16 vCPUs (AMD EPYC), summing to 7.5 min.", "r²SCAN+U single point, 2 runs (30 atoms, 18 k-points, spin-polarised, light settings): 34 to 38 s each on 4 vCPUs (AMD EPYC).", "r²SCAN+U search for the lowest filling of the orbitals, 3 runs (30 atoms, 8 k-points, spin-polarised, light settings): 31 to 48 s each on 4 vCPUs (AMD EPYC), summing to 1.9 min.", "r²SCAN+U relaxation, 2 runs (30 atoms, 24 k-points, spin-polarised): 31 s (9 steps) and 36 s (8 steps) on 16 vCPUs (AMD EPYC).", "r²SCAN+U single point with band energies, 3 runs (30 atoms, spin-polarised): from 20 s (24 k-points, bands at 18 k-points) to 45 s (100 k-points, bands at 54 k-points) on 16 vCPUs (AMD EPYC), summing to 1.7 min.", "r²SCAN+U+SOC single point with band energies (30 atoms, 24 k-points, bands at 18 k-points): 6.7 min on 16 vCPUs (AMD EPYC).", "Together these used 4.7 vCPU-hours."]}}